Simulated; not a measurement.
{"film": "Mo", "face": "Mo(110)", "precursor": "MoO2I2", "co_reactants": ["Al(CH3)3"], "about": "A calculated cycle of thermal atomic layer deposition (ALD), in growth on one face of the film itself, so it says nothing of nucleation on another material. Its values are calculated, and use a measurement only where they say so. The precursor and the process may never have been tried, and volatility wasn't calculated. * marks an adsorbed species, (g) a gas and (s) a solid. Formulas show which atoms are joined, and no multiple bonds.", "caveat": "In rev-vdW-DF2's tests of this slab with Cl, CO and an adatom, a finer k-mesh than the energies' moved an energy of adsorption by up to 0.03 eV (1.5%), a wider cell (where the site was the same) by 0.02 eV (0.8%), and more held layers by 0.02 eV (0.9%), where the percentages are of those energies' mean size.", "series": ["Thermal ALD on Mo(110) with Al(CH3)3, in which the metal's precursor changes", "Thermal ALD on Mo(110) from MoO2I2, in which the co-reactant changes", "Thermal ALD from MoO2I2 and Al(CH3)3, in which the film or its face changes"], "conditions": "MoO2I2 at 10 Pa for 2 s, then Al(CH3)3 at 100 Pa for 10 s, each followed by 5 s in vacuum. Single Al(CH3)3 units are in equilibrium with larger molecules, which are taken to land as such units with no barrier.", "method": {"slab": "The slab was cut from the crystal at rev-vdW-DF2's lattice (a = 3.149 Å), and is 6.7 Å thick, with its lowest 50% of atoms held.", "dft": "Plane-wave PAW DFT in our DFT code. Each adsorbed fragment and each step was calculated alone on a slab about 11 to 14 Å wide. Learned potentials proposed poses and paths, and rev-vdW-DF2 gave the structures and the adsorbates' harmonic vibrations. r²SCAN+rVV10, optB88-vdW and RPBE are single points on those. optB88-vdW is close kin to rev-vdW-DF2, so their agreement shows little. RPBE has no dispersion, and can leave a molecule unbound on those structures, which acts as a false barrier to its landing, so its kinetics means little for bulky precursors.", "network": "The steps were listed by rule: the loss of each ligand, the scissions of small fragments, chosen transfers of H and of ligands, and the ways to volatile products. A step outside that list may be faster. A metal complex or silane that any of our cycles doses is taken only in the pose in which it lands, even where a step makes it on the face. Some have a form that is lower by 0.2 to about 2 eV, so such a step can be far too slow. No step here joins C* to C2*, which can matter. The co-reactant by itself runs on all this cycle's steps, which depend on the precursor's ligands, so its own deposit, and whether growth counts as self-limited, can differ greatly between cycles on one face.", "rates": "Harmonic transition-state theory, on the adsorbates' own modes less a saddle's lowest, with those under 50 cm⁻¹ raised to that, and ideal gases with their full entropy. There's no tunnelling, and equivalent paths count once. Diffusion and a molecule's landing in its adsorbed state are assumed to have no barrier. An atom joins or leaves a solid, with no barrier, as a bare adatom. On a flat face a lone one usually lies well above the solid, so the last ligand may leave more easily at a real step or island. A metal atom can also do so with one of the face's O, as at a kink, and in a further run with one halogen. Either can give etching, which may or may not be real. Where DFT's layers of a compound film's own elements, or of Al or Zn, gather into islands, atoms also pass straight between those and the solids, which can speed etching as well as growth, though a step's values are a lone adatom's. Other atoms first have to leave theirs.", "simulation": "Our own mean-field rate equations, with 15 sites a nm² and nothing fitted to measurements, ran from the clean face for up to 100 cycles. Residues can go on building up for thousands, so even a growth that isn't marked as still changing may later fall, or stop. By-products never return, one with a metal, Si or B but no C or H leaves no faster than its vapour pressure in that functional allows (where it isn't also a reactant, and the calculated solids and 100 Pa of O2 can make it up; RPBE's is often many powers of ten above the others', and can give false etching), and the face keeps its structure. In a cycle, residues stay on top and block the face, and a solid that their chemical potentials favour is only noted. The precursor was also run by itself, on the steps that all its cycles on this face share, and once more with its metal's carbides, nitrides, oxides and phosphides free to grow and one atomic layer of the film within reach. Any carbon of its own can also become graphite, with no barrier, in a third such run, and in no other. In those three its own O, and its N except on a nitride, are crowded as its other fragments are. No other solid has a surface of its own, so the model can miss the growth of an oxide that ends a real window. The cycles ended sooner only where they repeated exactly, or were very slow to integrate. Any others are marked as still changing if their deposit varied by over 5% plus 0.005 atoms a nm² in the last 30, unless they swing. A swing's mean can depend on the time steps. Bare foreign adatoms that are under 1e-20 a site name no solid, unless the face also holds islands of them, or bare carbon chains. A gas whose solids weren't calculated is assumed to have another halide's vapour pressure: MoOI4 takes MoOBr4's. In rev-vdW-DF2 at 300 °C, 37 pairs of one metal's like chlorides, bromides and iodides, of which at least one was under 100 Pa, differed by a mean 0.8 powers of ten (6% of the free energy of vaporisation), and Mo's and Rh's fluorides by up to 4.", "crowding": "A fragment's binding weakens as in DFT's layers of it, or of one with the same two or more atoms other than H, and steeply beyond the densest, which a small cell can make too sharp for a large ligand. Any other, and NH3, is raised by the layer's spreading pressure times its van der Waals footprint, and if it's volatile by at most its binding. Any attraction in DFT's layers is left out, unless single atoms gather into islands. A gas with a calculated vapour pressure counts as volatile above 1e-4 Pa, a sharp switch that can itself start or stop the growth. Only this cycle's own layers lend their curves, so another cycle on this face may crowd the same fragment differently. A molecule that may lie on top of the layer takes almost no room, so one that evaporates slowly can pile up past a layer. A metal complex's saddle is raised as its reactants are, and any other by the mean of its two sides. There are no hydrogen bonds between unlike species, so NH3 and H2O are hindered too much. In 5678 of our rev-vdW-DF2 calculations of a fragment or a saddle in a layer of another, made after this rule was chosen, the mean rise was 0.52 eV, and 0.80 eV by this rule, whose mean error was 0.50 eV (77% of the rises' mean size). 40% of those layers were of O, CO, Cl or F, and 75% on pure metals. A full layer can jam, since a step's products need their whole size in it, which can give a false lack of growth. Growth can be very sensitive to those sizes: making one residue 7% smaller cut one cycle's a hundredfold, and giving fragments that differ only in H their own sizes, in place of one, moved some onsets by over 200 K, in several functionals alike. The model also assumes that H crowds only H, that bare metal atoms crowd only each other, that a co-reactant's own O, N, halogen, Si, B, Al or Zn species crowd only each other (but for O beside a halide or oxide precursor), and that all the rest crowd each other. In DFT's layers those groups do crowd each other. The assumption stands in for a real layer's defects and for reactions on top of it, so the groups' amounts can add up to more than a real face holds. One further run has a single group."}, "checks_against_measurements": ["This model missed our pass mark against published processes (70% of each outcome right, and temperatures within 50 K, better than guessing their median and 75% in order). So did an earlier version, whose cases guided its changes. It ran at its own doses, on flat faces, and is fitted to no case, but wasn't built blind to any. Growth counted, self-limited or not, at any temperature that the paper tried, unless one foreign solid stayed favoured. The figures are rev-vdW-DF2's. Its new cases are too few for a pass. Of 6 processes that grew the metal, it grew it in 3, but all of those are just old cases with one more dose. In 6 that grew an oxide or a nitride, it grew no metal, but nothing else either. For 7 precursors, its temperatures of decomposition were a mean 219 K from the published ones (42% of the absolute temperature; +162 K with its sign), or 120 K (23%; +40 K) if their carbon can become graphite, against 85 K for guessing their median. Many of the published ones are only upper bounds, and one is disputed. On the old cases, which are no test of the changes, it grew the metal in 19 of the 24 that did (RPBE in 4, and rev-vdW-DF2 in 2 if every adsorbate crowds every other), and wrongly in 3 of the 11 that didn't. It was off by 78 K (16%; +58 K) in 18 lowest reported temperatures of growth, against 47 K for guessing, and by 267 K (50%; +255 K) in 8 of decomposition, or 126 K (24%; +37 K) with graphite, against 86 K. Temperatures outside 50 to 650 °C count as those ends, and without graphite 9 of the 15 precursors didn't decompose below 650 °C. Most of the processes that grew the metal burn the ligands of Ru, Rh or Ir, and none confirms the model's growth from a chloride, or of a silicide or an aluminide.", "Against the tabulated enthalpies of 26 whole reactions of 12 precursors (halides, carbonyls and RuO₄), for each molecule of precursor, the mean absolute error was 1.57 eV (47% of the mean size) in rev-vdW-DF2, 1.59 (47%) in r²SCAN+rVV10, 1.94 (57%) in optB88-vdW and 1.76 (52%) in RPBE. Every one was too far uphill in every method, so the methods' spread doesn't show this error. VASP repeated three of them in all but RPBE, and was a further 0.05 to 0.36 eV uphill (2% to 13% of the error). In rev-vdW-DF2, 93 differences between them of over 0.3 eV (5.1 on average) were 15% off, and 95% had the right sign. So rev-vdW-DF2 missed our pass mark (0.5 eV and 15%). For 3 that burn two precursors' ligands, the mean absolute error was 5.53 eV (8.9% of the mean size) in rev-vdW-DF2, 4.46 (7.1%) in r²SCAN+rVV10, 5.67 (9.1%) in optB88-vdW and 4.88 (7.8%) in RPBE. So rev-vdW-DF2 missed our pass mark (the same).", "Against 15 barriers of small molecules on Ru, Rh, Ir and NiAl, derived from measurements (three are those of functionals that match molecular beams, one of them RPBE), the mean absolute error was 0.41 eV (46% of the mean size) in rev-vdW-DF2, 0.50 (55%) in r²SCAN+rVV10, 0.35 (39%) in optB88-vdW and 0.16 (18%) in RPBE. On average rev-vdW-DF2 put the 7 from the gas 0.56 eV (77%) too low, the 5 splittings on the surface 0.29 eV (31%) too low and the 3 recombinations 0.28 eV (22%) too high. In rev-vdW-DF2, 29 differences between them of over 0.2 eV (0.87 on average) were 58% off, and 86% had the right sign. So rev-vdW-DF2 missed our pass mark (0.2 eV and 25%, with differences under 50% off and 85% right in sign). RPBE met it. Trends between faces are barely tested. No measured case had a halogen, a precursor or a large ligand, or was on Mo or a silicide.", "Against 9 binding energies of H, O and small molecules on Ru, Rh and Ir, derived from measurements, the mean absolute error was 0.33 eV (29% of the mean size) in rev-vdW-DF2, 0.49 (43%) in r²SCAN+rVV10, 0.33 (29%) in optB88-vdW and 0.29 (25%) in RPBE. In rev-vdW-DF2, all of them were too strong. RPBE's error is mostly that of NH₃ and two alkanes, which it binds too weakly or not at all. In rev-vdW-DF2, 7 differences between them of over 0.2 eV (0.61 on average) were 25% off, and 100% had the right sign. So rev-vdW-DF2 missed our pass mark (0.2 eV and 25%, with differences under 50% off and 85% right in sign). Trends between faces are barely tested. No measured case had a halogen, a precursor or a large ligand, or was on Mo or a compound."], "this_network": {"fragments": 70, "steps": {"with a saddle": 111, "with no saddle on their lowest proposed path": 7, "with an estimated top": 9, "dropped, since a fragment of theirs falls apart by itself": 6, "left out for want of a value": 2}, "layers": 13, "left_out": ["AlI* + H* → Al* + HI*", "MoI* + H* → Mo* + HI*"]}, "how_steps_are_given": "Each functional's list is the reaction energy and the barrier (electronic, in eV), and log10 of the rate constant per second at 200, 300 and 400 °C. All are for the bare face, and count from reactants that lie apart, so crowding changes them. A rate is the constant times each reactant's coverage, and a landing's is for one site at its dose's pressure. The bonds and the prefactor are rev-vdW-DF2's, and the prefactor goes with the electronic barrier at 300 °C. The lists of fastest steps rank only scissions, chosen transfers and desorption, and not additions or most other reverse steps, which may be faster.", "cycle": {"simulation": "rev-vdW-DF2's at 450 °C", "outcome": "self-limited growth, with solid Al2O3 favoured", "its last cycle's balance for each Mo atom, to two figures, without traces but with side reactions, which an endless supply of gas can make huge": "1.8 Al(CH3)3(g) + 4.1 MoO2I2(g) → Mo(s) + 0.12 AlI3(g) + 3 MoOI2(g) + 1.6 AlI(g) + 5.1 CO(g) + 7.6 H2(g) + 0.19 CH3(g)", "doubt": "For its gases to leave at 450 °C, the model's crowding has to weaken their binding: MoOI2's by at least 3.3 eV. On a real face they may stay, or react in another way.", "route": "One closed route along that cycle's net flows, for one unit of Mo. Others run beside it, so its net reaction needn't be the balance.", "net": {"reaction": "2 Al(CH3)3(g) + 5 MoO2I2(g) → Mo(s) + 4 MoOI2(g) + 2 AlI(g) + 6 CO(g) + 9 H2(g)", "electronic energy, and free energy at 200, 300 and 400 °C with each gas at 1 bar, in eV": {"rev-vdW-DF2": [20.17, 9.3, 7.42, 5.54], "r²SCAN+rVV10": [21.03, 10.16, 8.29, 6.4], "optB88-vdW": [19.96, 9.09, 7.22, 5.33], "RPBE": [18.74, 7.87, 6.0, 4.11]}, "agreement": "The functionals agree on the sign at 300 °C, where they differ by up to 2.29 eV, or 32% of its mean size.", "by_other_methods": {"about": "Enthalpy at 298 K, partly from measurement. The gases and the solid's free atoms are in each method, in Gaussians, with rev-vdW-DF2's vibrations. The atoms condense by their elements' measured enthalpies of sublimation (CRC Handbook, 2000), and a compound forms from its elements in rev-vdW-DF2. It has no spin–orbit coupling, whose lowering of a heavy atom would put deposition further downhill. No rate or simulation uses it. Against the tabulated enthalpies of 12 reductions of gaseous halides and oxides by H₂, the mean absolute error was 0.46 eV (20% of the mean size) in ωB97M-V, 0.55 (23%) in ωB97M(2) and 0.35 (15%) in CCSD(T). So ωB97M-V missed our pass mark (0.5 eV and 15%). On the 26 reactions by which the slabs' methods were checked, the mean absolute error was 0.72 eV (21% of the mean size) in ωB97M-V, 0.85 (25%) in ωB97M(2) and 0.32 (9.4%) in CCSD(T). On the 3 that burn ligands, the mean absolute error was 1.68 eV (2.7% of the mean size) in ωB97M-V, 1.68 (2.7%) in ωB97M(2) and 0.32 (2.1%) in CCSD(T) (on the 1 that gave a value). No scored case had Rh or Ir.", "enthalpy_at_25_°C_eV": {"CCSD(T)": 14.11, "ωB97M-V": 12.25, "ωB97M(2)": 15.4}}}, "doses": [{"dose": "MoO2I2", "sum": "5 MoO2I2(g) + 2 Al* + 6 C* → Mo(s) + 4 MoOI2(g) + 2 AlI(g) + 6 CO(g)", "steps": [{"step": "MoO2I2(g) → MoO2I2*", "times": "5", "rev-vdW-DF2": [-6.28, 0.0, 3.6, 3.6, 3.5], "r²SCAN+rVV10": [-7.0, 0.0, 3.6, 3.6, 3.5], "optB88-vdW": [-6.14, 0.0, 3.6, 3.6, 3.5], "RPBE": [-4.01, 0.0, 3.6, 3.6, 3.5]}, {"step": "MoO2I2* + Al* → MoO2I* + AlI*", "rev-vdW-DF2": [0.11, 0.72, 5.1, 6.5, 7.4], "r²SCAN+rVV10": [0.23, 0.82, 4.1, 5.6, 6.6], "optB88-vdW": [0.11, 0.71, 5.2, 6.6, 7.5], "RPBE": [0.09, 0.7, 5.3, 6.6, 7.5], "bonds_at_the_saddle": "Mo–I 4.50 Å, I–Al 2.89 Å", "log10_prefactor": 12.8}, {"step": "MoO2I2* → MoOI2* + O*", "times": "4", "rev-vdW-DF2": [-0.27, 0.42, 8.5, 9.2, 9.8], "r²SCAN+rVV10": [-0.24, 0.45, 8.2, 9.0, 9.6], "optB88-vdW": [-0.32, 0.4, 8.7, 9.4, 10.0], "RPBE": [-0.33, 0.38, 8.9, 9.6, 10.1], "bonds_at_the_saddle": "Mo–O 2.69 Å", "log10_prefactor": 12.9}, {"step": "MoO2I* → MoO2* + I*", "rev-vdW-DF2": [-0.18, 0.1, 11.1, 11.3, 11.4], "r²SCAN+rVV10": [-0.19, 0.12, 10.9, 11.1, 11.3], "optB88-vdW": [-0.18, 0.08, 11.4, 11.5, 11.6], "RPBE": [-0.21, 0.06, 11.5, 11.6, 11.7], "bonds_at_the_saddle": "Mo–I 4.12 Å", "log10_prefactor": 12.2}, {"step": "MoOI2* → MoOI2(g)", "times": "4", "rev-vdW-DF2": [6.25, 6.25, -46.6, -35.2, -27.1], "r²SCAN+rVV10": [6.53, 6.53, -49.6, -37.6, -29.3], "optB88-vdW": [6.12, 6.12, -45.2, -34.0, -26.2], "RPBE": [4.19, 4.19, -24.6, -17.0, -11.7], "log10_prefactor": 19.8}, {"step": "MoO2* → MoO* + O*", "rev-vdW-DF2": [0.02, 10.8, 11.1, 11.3], "r²SCAN+rVV10": [-0.01, 10.8, 11.1, 11.3], "optB88-vdW": [-0.01, 0.15, 11.0, 11.3, 11.5], "RPBE": [-0.07, 0.07, 11.8, 11.9, 12.0], "bonds_at_the_saddle": "Mo–O 3.15 Å", "log10_prefactor": 12.6}, {"step": "MoO* → Mo(s) + O*, as at a kink, with no saddle by assumption", "reaction_energy_eV": {"rev-vdW-DF2": -1.58, "r²SCAN+rVV10": -1.63, "optB88-vdW": -1.51, "RPBE": -1.52}}, {"step": "Al* + I* → AlI*", "rev-vdW-DF2": [0.47, 0.48, 7.4, 8.3, 8.9], "r²SCAN+rVV10": [0.53, 0.53, 6.8, 7.8, 8.5], "optB88-vdW": [0.49, 0.49, 7.2, 8.1, 8.8], "RPBE": [0.48, 0.49, 7.3, 8.2, 8.8], "bonds_at_the_saddle": "Al–I 3.16 Å", "log10_prefactor": 12.5}, {"step": "AlI* → AlI(g)", "times": "2", "rev-vdW-DF2": [3.2, 3.2, -17.3, -11.5, -7.5], "r²SCAN+rVV10": [3.66, 3.66, -22.2, -15.6, -10.9], "optB88-vdW": [3.08, 3.08, -16.0, -10.4, -6.5], "RPBE": [2.39, 2.39, -8.6, -4.4, -1.4], "log10_prefactor": 16.6}, {"step": "C* + O* → CO*", "times": "6", "rev-vdW-DF2": [1.73, 2.56, -13.8, -9.0, -5.7], "r²SCAN+rVV10": [1.88, 2.79, -16.1, -11.0, -7.4], "optB88-vdW": [1.71, 2.54, -13.5, -8.8, -5.5], "RPBE": [1.4, 2.42, -12.3, -7.8, -4.7], "bonds_at_the_saddle": "C–O 1.88 Å", "log10_prefactor": 13.5}, {"step": "CO* → CO(g)", "times": "6", "rev-vdW-DF2": [1.97, 1.97, -4.7, -1.1, 1.4], "r²SCAN+rVV10": [2.17, 2.17, -6.7, -2.8, -0.1], "optB88-vdW": [1.91, 1.91, -4.0, -0.5, 1.8], "RPBE": [1.45, 1.45, 0.9, 3.5, 5.3], "log10_prefactor": 16.2}]}, {"dose": "Al(CH3)3", "sum": "2 Al(CH3)3(g) → 2 Al* + 9 H2(g) + 6 C*", "steps": [{"step": "Al(CH3)3(g) → Al(CH3)3*", "times": "2", "rev-vdW-DF2": [-1.86, 0.0, 5.0, 4.9, 4.9], "r²SCAN+rVV10": [-2.17, 0.0, 5.0, 4.9, 4.9], "optB88-vdW": [-1.77, 0.0, 5.0, 4.9, 4.9], "RPBE": [-0.57, 0.0, 4.7, 3.7, 3.1]}, {"step": "Al(CH3)3* → Al(CH3)2* + CH3*", "times": "2", "note": "Its lowest proposed path had no saddle. Any further barrier is the height of a pose on that path over the lowest one.", "rev-vdW-DF2": [-0.53, 0.0, 13.0, 13.1, 13.1], "r²SCAN+rVV10": [-0.52, 0.0, 13.0, 13.1, 13.1], "optB88-vdW": [-0.49, 0.0, 13.0, 13.1, 13.1], "RPBE": [-0.64, 0.0, 13.0, 13.1, 13.1], "log10_prefactor": 13.1}, {"step": "Al(CH3)2* → Al(CH3)* + CH3*", "times": "2", "note": "Its lowest proposed path had no saddle. Any further barrier is the height of a pose on that path over the lowest one.", "rev-vdW-DF2": [-0.7, 0.0, 13.0, 12.9, 12.8], "r²SCAN+rVV10": [-0.75, 0.0, 13.0, 13.1, 13.1], "optB88-vdW": [-0.63, 0.05, 12.1, 12.1, 12.1], "RPBE": [-0.6, 0.11, 11.5, 11.6, 11.6], "log10_prefactor": 12.9}, {"step": "Al(CH3)* → Al* + CH3*", "times": "2", "rev-vdW-DF2": [-0.12, 0.66, 4.5, 5.7, 6.5], "r²SCAN+rVV10": [-0.14, 0.69, 4.3, 5.5, 6.3], "optB88-vdW": [-0.03, 0.72, 4.0, 5.2, 6.1], "RPBE": [0.33, 1.0, 0.9, 2.7, 4.0], "bonds_at_the_saddle": "Al–C 2.18 Å", "log10_prefactor": 11.5}, {"step": "CH3* → CH2* + H*", "times": "6", "rev-vdW-DF2": [-0.24, 0.65, 7.5, 8.5, 9.2], "r²SCAN+rVV10": [-0.32, 0.68, 7.2, 8.2, 9.0], "optB88-vdW": [-0.21, 0.69, 7.1, 8.2, 8.9], "RPBE": [-0.2, 0.69, 7.2, 8.2, 9.0], "bonds_at_the_saddle": "C–H 1.59 Å", "log10_prefactor": 14.3}, {"step": "CH2* → CH* + H*", "times": "6", "rev-vdW-DF2": [-0.77, 11.3, 11.5, 11.6], "r²SCAN+rVV10": [-0.85, 0.16, 11.4, 11.5, 11.7], "optB88-vdW": [-0.77, 0.2, 11.0, 11.2, 11.4], "RPBE": [-0.75, 0.18, 11.2, 11.4, 11.5], "bonds_at_the_saddle": "C–H 1.51 Å", "log10_prefactor": 13.0}, {"step": "CH* → C* + H*", "times": "6", "rev-vdW-DF2": [-0.01, 1.11, 2.3, 4.2, 5.5], "r²SCAN+rVV10": [-0.03, 1.18, 1.5, 3.5, 4.9], "optB88-vdW": [0.04, 1.17, 1.6, 3.6, 5.0], "RPBE": [0.16, 1.24, 0.9, 3.0, 4.5], "bonds_at_the_saddle": "C–H 1.53 Å", "log10_prefactor": 13.9}, {"step": "2 H* → H2*, with no saddle by assumption", "times": "9", "note": "Many starts of H2* fell apart as they relaxed on the learned potential PET-MAD, so the simulation lets it split and rejoin with no saddle, beside any path that has one. DFT didn't test that.", "reaction_energy_eV": {"rev-vdW-DF2": 1.01, "r²SCAN+rVV10": 1.13, "optB88-vdW": 0.99, "RPBE": 0.95}}, {"step": "H2* → H2(g)", "times": "9", "rev-vdW-DF2": [0.4, 0.4, 10.5, 11.1, 11.6], "r²SCAN+rVV10": [0.49, 0.49, 9.5, 10.3, 10.9], "optB88-vdW": [0.35, 0.35, 11.0, 11.6, 11.9], "RPBE": [0.21, 0.21, 12.6, 12.8, 13.0], "log10_prefactor": 14.7}]}]}, "competing_reactions": {"fastest_steps_of_each_reactant_and_ligand": {"MoO2I2*": [{"step": "MoO2I2* → MoO2* + 2 I*, with no saddle by assumption", "note": "Many starts of MoO2I2* fell apart as they relaxed on the learned potential PET-MAD, so the simulation lets it split and rejoin with no saddle, beside any path that has one. DFT didn't test that.", "reaction_energy_eV": {"rev-vdW-DF2": -0.54, "r²SCAN+rVV10": -0.49, "optB88-vdW": -0.56, "RPBE": -0.6}}, {"step": "MoO2I2* → MoO2I* + I*", "rev-vdW-DF2": [-0.36, 0.35, 9.0, 9.6, 10.1], "r²SCAN+rVV10": [-0.3, 0.39, 8.6, 9.3, 9.8], "optB88-vdW": [-0.38, 0.29, 9.6, 10.2, 10.5], "RPBE": [-0.38, 0.33, 9.2, 9.8, 10.3], "bonds_at_the_saddle": "Mo–I 3.85 Å", "log10_prefactor": 12.7}, {"step": "MoO2I2* → MoOI2* + O*", "values": "as above"}, {"step": "MoO2I2* → MoO2I2(g)", "rev-vdW-DF2": [6.28, 6.28, -47.5, -35.9, -27.9], "r²SCAN+rVV10": [7.0, 7.0, -55.2, -42.3, -33.3], "optB88-vdW": [6.14, 6.14, -46.0, -34.7, -26.9], "RPBE": [4.01, 4.01, -23.3, -16.0, -10.9], "log10_prefactor": 19.3}], "Al(CH3)3*": [{"step": "Al(CH3)3* → Al(CH3)2* + CH3*", "values": "as above"}, {"step": "Al(CH3)3* → Al(CH3)3(g)", "rev-vdW-DF2": [1.86, 1.86, -0.5, 2.9, 5.3], "r²SCAN+rVV10": [2.17, 2.17, -3.8, 0.2, 3.0], "optB88-vdW": [1.77, 1.77, 0.4, 3.7, 6.0], "RPBE": [0.57, 0.57, 13.0, 13.1, 13.1], "log10_prefactor": 19.3}, {"step": "Al(CH3)3* + MoO2I2* → Al(CH3)3I* + MoO2I*", "note": "Its top isn't a converged saddle, but is held where a learned potential's was.", "rev-vdW-DF2": [0.88, 1.27, 0.0, 2.4, 4.0], "r²SCAN+rVV10": [1.06, 1.37, -1.1, 1.5, 3.3], "optB88-vdW": [0.74, 1.18, 0.9, 3.1, 4.7], "RPBE": [0.6, 1.37, -1.1, 1.5, 3.3], "log10_prefactor": 13.5}], "CH3*": [{"step": "CH3* → CH2* + H*", "values": "as above"}, {"step": "CH3* + O* → CH2* + OH*", "rev-vdW-DF2": [0.88, 1.38, -0.5, 1.8, 3.5], "r²SCAN+rVV10": [0.85, 1.44, -1.2, 1.3, 3.1], "optB88-vdW": [0.91, 1.45, -1.3, 1.2, 3.0], "RPBE": [0.91, 1.44, -1.2, 1.3, 3.1], "bonds_at_the_saddle": "C–H 1.57 Å, H–O 1.21 Å", "log10_prefactor": 14.0}, {"step": "CH3* → CH3(g)", "rev-vdW-DF2": [2.68, 2.68, -11.1, -6.3, -2.9], "r²SCAN+rVV10": [2.65, 2.65, -10.8, -6.0, -2.7], "optB88-vdW": [2.58, 2.58, -10.0, -5.3, -2.1], "RPBE": [2.04, 2.04, -4.3, -0.7, 1.9], "log10_prefactor": 17.3}]}, "the_precursor_alone": {"about": "One dose and purge of the precursor on the clean face at 400 °C, in rev-vdW-DF2's simulation.", "gases_given_off_less_taken_up_per_nm2": {"MoO2I2(g)": -11, "MoOI3(g)": 7.0, "I2(g)": 0.067, "MoOI2(g)": 0.014}, "left_on_each_nm2": {"O*": 14}, "doubt": "For its gases to leave at 400 °C, the model's crowding has to weaken their binding: MoOI3's by at least 4.2 eV. On a real face they may stay, or react in another way.", "one_of_its_routes": "MoO2I2(g) → 1/3 Mo(s) + 2/3 MoOI3(g) + 4/3 O*", "steps": [{"step": "MoO2I2(g) → MoO2I2*", "values": "as above"}, {"step": "MoO2I2* → MoOI2* + O*", "times": "2/3", "values": "as above"}, {"step": "MoO2I2* → MoO2* + 2 I*, with no saddle by assumption", "times": "1/3", "values": "as above"}, {"step": "MoOI2* + I* → MoOI3*", "times": "2/3", "rev-vdW-DF2": [0.24, 0.45, 7.8, 8.6, 9.2], "r²SCAN+rVV10": [0.24, 0.51, 7.1, 8.1, 8.7], "optB88-vdW": [0.25, 0.44, 7.9, 8.7, 9.3], "RPBE": [0.32, 0.48, 7.4, 8.3, 9.0], "bonds_at_the_saddle": "Mo–I 3.12 Å", "log10_prefactor": 12.5}, {"step": "MoOI3* → MoOI3(g)", "times": "2/3", "rev-vdW-DF2": [6.97, 6.97, -54.2, -41.4, -32.4], "r²SCAN+rVV10": [7.53, 7.53, -60.1, -46.3, -36.6], "optB88-vdW": [6.79, 6.79, -52.3, -39.8, -31.1], "RPBE": [4.58, 4.58, -28.7, -20.4, -14.5], "log10_prefactor": 19.9}, {"step": "MoO2* → MoO* + O*", "times": "1/3", "values": "as above"}, {"step": "MoO* → Mo(s) + O*, as at a kink, with no saddle by assumption", "times": "1/3", "values": "as above"}]}, "by_thermodynamics": {"about": "Each reactant's most favourable overall reaction by itself or with the film, whatever its rate, among the calculated solids and this network's gases, by rev-vdW-DF2's free energy at 300 °C.", "MoO2I2": {"reaction": "Mo(s) + MoO2I2(g) → MoI2(s) + MoO2(s)", "electronic energy, and free energy at 200, 300 and 400 °C with each gas at 1 bar, in eV": {"rev-vdW-DF2": [-2.69, -1.48, -1.24, -1.01], "r²SCAN+rVV10": [-3.13, -1.92, -1.68, -1.45], "optB88-vdW": [-2.95, -1.74, -1.5, -1.27], "RPBE": [-0.73, 0.47, 0.71, 0.95]}, "agreement": "The functionals disagree on the sign at 300 °C, where they differ by up to 2.39 eV, or 186% of its mean size."}, "Al(CH3)3": {"reaction": "9 Mo(s) + Al(CH3)3(g) → Mo3Al(s) + 3 Mo2C(s) + 9/2 H2(g)", "electronic energy, and free energy at 200, 300 and 400 °C with each gas at 1 bar, in eV": {"rev-vdW-DF2": [-1.52, -3.78, -4.08, -4.39], "r²SCAN+rVV10": [-1.05, -3.31, -3.6, -3.91], "optB88-vdW": [-1.21, -3.47, -3.77, -4.08], "RPBE": [-0.38, -2.64, -2.94, -3.25]}, "agreement": "The functionals agree on the sign at 300 °C, where they differ by up to 1.14 eV, or 32% of its mean size."}}, "decomposition_in_the_gas": {"method": "Single points in Gaussian bases in our DFT code, on PBE0-D3(BJ) structures, for the single steps that a search with the learned potential OrbMol-v2 found likeliest. Saddles have transition-state theory's rates, and bonds that break without one a ceiling, from rejoining at every collision. The rates are for 10 Pa of the vapour in 100 Pa of N2, and are forward ones alone, so less is lost where the products rejoin. Surfaces, chains and routes of several steps aren't counted, and can be far faster. Against 5 measured rates of silanes' and aluminium alkyls' eliminations at high pressure, the rates were off by a mean factor of 18.1 in ωB97M-V, 19.8 in PBE0-D3(BJ) and 86.0 in r²SCAN-D4. As free-energy barriers, in ωB97M-V, 8 differences between them of over 0.2 eV (0.68 on average) were 29% off, and 100% had the right sign. So ωB97M-V missed our pass mark (tenfold, with differences under 50% off and 85% right in sign). No transition metal's rate was checked, nor the slowing at low pressure. These rates aren't in the simulation.", "MoO2I2": {"fastest_at_400_°C": "MoO2I2 → MoO2I + I", "log10 of a ceiling on the calculated channels' forward rate per second at 200, 300 and 400 °C": {"ωB97M-V": [-12.8, -8.4, -5.3], "PBE0-D3(BJ)": [-15.4, -10.5, -7.0], "r²SCAN-D4": [-16.6, -11.4, -7.8], "ωB97M(2)": [-16.1, -11.0, -7.5], "CCSD(T)": [-15.3, -10.3, -6.9]}}, "Al(CH3)3": {"fastest_at_400_°C": "Al(CH3)3 → Al(CH3)2 + CH3", "log10 of a ceiling on the calculated channels' forward rate per second at 200, 300 and 400 °C": {"ωB97M-V": [-21.6, -14.8, -9.9], "PBE0-D3(BJ)": [-18.9, -12.6, -8.1], "r²SCAN-D4": [-17.6, -11.4, -7.1], "ωB97M(2)": [-21.1, -14.3, -9.6], "CCSD(T)": [-20.3, -13.7, -9.0]}}}}, "simulated_growth": {"about": "Simulated every 25 °C. Growth is the metal's atoms a nm² in the last cycle, and counts from 0.15. It's unlimited, as in chemical vapour deposition, if it's over 30 or if a dose of the precursor by itself still deposits over a quarter as much after 200 to 1,900 s of it, on the shared steps, which lack any traps or routes that this cycle's add. That deposit may then still be changing, by tenfold or more. What one reactant deposits otherwise is named at about that share, and etching is a net loss of the metal. Such rates assume an endless supply of gas. Self-limited growth needn't be saturated, since the cycle may clear the residues that stop a reactant by itself. A window is where growth is self-limited, the metal's share of the deposit is within 9 at.% of the film's, the precursor doesn't go on depositing with its residues, and no foreign solid is named. One is named only if it's favoured at the end of every dose (in unlimited growth, of the precursor's), among the elements and the incomplete set of compounds, nearly all binary, that were calculated. The face also has to hold over one atom a nm² of each of its foreign elements, even if only in whole ligands, so a solid may be favoured within a window too. Of several, the one that gains most for each of its atoms is named, though another may be more stable. Where the cycles swing, and no solid passes that test in all of them, one that passes it in over half of them is named. All four functionals put every checked deposition from a halide, a carbonyl or RuO4 too far uphill, by about half of its enthalpy's mean size, so a lack of growth, or etching, may be false even where they agree.", "doubt": "MoO2I leaves as fast as its vapour pressure in the model allows at 500 °C in rev-vdW-DF2; 525 to 550 °C in optB88-vdW. That rate is an upper bound, and the pressure can be several powers of ten off, so any etching, onset or end of growth there is unsure. In rev-vdW-DF2 MoO2I2's dose is over 10,000 times its vapour pressure at 50 to 75 °C, so it would probably just condense there. The model doesn't let it, so any growth there may be false. Near or below the simulated amounts of C* and O*, DFT's layers rebuild the face or react, so their saturation is unsure, and a real face may go on reacting.", "rev-vdW-DF2": {"outcomes": {"50 to 225 °C": "no growth of Mo, with solid C favoured", "250 to 425 °C": "no growth of Mo, with solid Al2O3 favoured", "450 to 550 °C": "self-limited growth, with solid Al2O3 favoured", "575 to 650 °C": "no growth of Mo, with solid Al2O3 favoured"}, "°C": [100, 150, 200, 250, 300, 350, 400], "Mo in a cycle": [0, 0, 0, 0, 0, 0, 0.016], "Mo from the precursor alone": [0, 0, 0, 0, 0.0086, 0, 0], "still_changing_in_the_last_cycle": "425 °C", "where_the_layer_swings_from_cycle_to_cycle_so_that_the_last_ones'_mean_is_given": "500 °C", "at_400_°C_where_the_cycles_give_no_growth": {"left_on_each_nm2": {"Al*": 14, "C2*": 5.6, "AlO*": 5.4, "O*": 2.3}, "most_limiting_step": "C* + O* → CO*, in the dose and purge of Al(CH3)3. Its barrier on the bare face is 2.56 eV. Made ten times faster both ways, it raises the growth a few cycles later from 0.015 to 0.059, the most of 19 tried that pile up no residue. Over the last 20 of 200 more cycles the mean growth is 0.046 with that haste, and 0.02 without."}}, "r²SCAN+rVV10": {"outcomes": {"50 to 200 °C": "no growth of Mo, with solid C favoured", "225 to 650 °C": "no growth of Mo, with solid Al2O3 favoured"}, "°C": [100, 150, 200, 250, 300, 350, 400], "Mo in a cycle": [0, 0, 0, 0, 0, 0, 0.013], "Mo from the precursor alone": [0, 0, 0, 0.027, 0, 0, 0], "still_changing_in_the_last_cycle": "450 °C", "at_400_°C_where_the_cycles_give_no_growth": {"left_on_each_nm2": {"Al*": 14, "O*": 8.7, "AlO*": 5.4, "C2*": 2.7}, "most_limiting_step": "C2* + O* → CCO*, in the dose and purge of Al(CH3)3. Its barrier on the bare face is 2.87 eV. Made ten times faster both ways, it raises the growth a few cycles later from 0.013 to 0.033, the most of 3 tried that pile up no residue. Over the last 20 of 200 more cycles the mean growth is 0.037 with that haste, and 0.012 without."}}, "optB88-vdW": {"outcomes": {"50 to 175 °C": "no growth of Mo, with solid C favoured", "200 to 425 °C": "no growth of Mo, with solid Al2O3 favoured", "450 to 550 °C": "self-limited growth, with solid Al2O3 favoured", "575 to 650 °C": "no growth of Mo, with solid Al2O3 favoured"}, "°C": [100, 150, 200, 250, 300, 350, 400], "Mo in a cycle": [0, 0, 0, 0, 0, 0.0095, 0.051], "Mo from the precursor alone": [0, 0, 0.012, 0.025, 0, 0, 0], "still_changing_in_the_last_cycle": "400 to 425 °C", "where_the_layer_swings_from_cycle_to_cycle_so_that_the_last_ones'_mean_is_given": "525 °C", "at_400_°C_where_the_cycles_give_no_growth": {"left_on_each_nm2": {"Al*": 11, "AlO*": 5.4, "C2*": 5.3, "O*": 2.7}, "most_limiting_step": "None was confirmed. Making C* + O* → CO* ten times faster both ways raises the growth a few cycles later from 0.049 to 0.19, the most of 18 tried that pile up no residue, but that gain fades. Over the last 20 of 200 more cycles the mean growth is 0.022 with that haste, and 0.016 without. No other step was followed so long."}}, "RPBE": {"outcomes": {"50 to 125 °C": "no growth of Mo, with solid C favoured", "150 to 275 °C": "no growth of Mo", "300 to 600 °C": "no growth of Mo, with solid Al2O3 favoured", "625 to 650 °C": "self-limited growth, with solid Al2O3 favoured"}, "°C": [100, 150, 200, 250, 300, 350, 400], "Mo in a cycle": [0, 0, 0, 0, 0, 0, 0], "Mo from the precursor alone": [0, 0, 0, 0, 0, 0, 0], "still_changing_in_the_last_cycle": "400 and 550 °C", "at_400_°C_where_the_cycles_give_no_growth": {"left_on_each_nm2": {"O*": 14, "Al*": 11, "AlO*": 5.4}}}, "rev-vdW-DF2, if every adsorbate crowds every other": {"50 °C": "no growth of Mo, with solid MoO2 favoured", "75 to 250 °C": "no growth of Mo", "275 to 650 °C": "no growth of Mo, with solid MoO2 favoured"}, "rev-vdW-DF2, if a metal atom can join or leave the film with one halogen, as at a kink": {"50 to 225 °C": "no growth of Mo, with solid C favoured", "250 to 425 °C": "no growth of Mo, with solid Al2O3 favoured", "450 to 550 °C": "self-limited growth, with solid Al2O3 favoured", "575 to 650 °C": "no growth of Mo, with solid Al2O3 favoured"}}, "one_simulated_cycle": {"about": "Cycle 76 of rev-vdW-DF2's simulation at 450 °C, on each nm². Only the largest amounts are given.", "doses": [{"dose": "MoO2I2", "gases_given_off_less_taken_up": {"MoO2I2(g)": -0.67, "MoOI2(g)": 0.5, "CO(g)": 0.42, "AlI(g)": 0.27, "AlI3(g)": 0.019, "MoOI3(g)": 0.0053}, "left_after_its_purge": {"Al*": 14, "AlO*": 5.4, "C2*": 5.3, "O*": 2.6, "C*": 0.94}}, {"dose": "Al(CH3)3", "gases_given_off_less_taken_up": {"H2(g)": 1.2, "CO(g)": 0.4, "Al(CH3)3(g)": -0.29, "CH3(g)": 0.03}, "left_after_its_purge": {"Al*": 14, "C2*": 5.5, "AlO*": 5.4, "O*": 2.1, "C*": 0.96}}]}, "simulated_window_up_to_400_°C": {"rev-vdW-DF2": "none", "r²SCAN+rVV10": "none", "optB88-vdW": "none", "RPBE": "none", "agreement": "No functional has one.", "rev-vdW-DF2, if every adsorbate crowds every other": "none", "rev-vdW-DF2, if the steps whose tops weren't found have no barrier": "none", "rev-vdW-DF2, if a metal atom can join or leave the film with one halogen, as at a kink": "none"}}